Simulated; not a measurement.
{"formula": "ScSn", "space_group": "Pnma", "property": "optical response and colour of a metal", "method": {"name": "r²SCAN", "program": "dft", "known_error": "In our tests on 21 metals, its reflectance near 633 nm missed the measured one by 4 percentage points in the median, but by 19 to 28 in copper, TiN and AuAl₂, and in an earlier test by 38 in VN."}, "notes": ["The spectrum is that of independent particles, without local fields or spin–orbit coupling. The free electrons' damping isn't calculated, but taken as 0.1 eV. The transitions between bands are smeared by 0.1 eV, and their lifetimes, which would smooth peaks and dips, are left out.", "A reflectance is a flat surface's at normal incidence, and the colour is that of its mirror reflection in daylight. They and ε are means over polarisations. The film is free-standing and has that mean ε, and the sunlight is AM1.5G. The sphere is far smaller than the wavelength, and a value for a range is a mean over photon energy.", "The lowest plasmon is taken as the first energy at which ε₁ rises through zero with an ε₂ under 2, or under 5 if that zero is sharp. The strongest peak of energy loss can lie far higher. Over 8 eV ε₁ often grazes zero, so the plasmon can be many eV wide, and another zero could have counted. Its energy hasn't been tested against measurement."], "values": {"unscreened_plasma_energy_of_free_electrons_eV": 3.36, "least_unscreened_plasma_energy_over_polarisations_eV": 1.92, "polarisation_of_plasmon_and_onset": "along b", "lowest_plasmon_eV": 14.26, "interband_onset_eV": null, "reflectance_percent": {"450 nm": 45, "550 nm": 45, "633 nm": 47, "650 nm": 47}, "permittivity_at_633_nm": {"ε1": 5.5, "ε2": 17}, "interband_ε2": {"0.5 eV": 26, "0.75 eV": 42, "1 eV": 22, "1.25 eV": 14, "1.5 eV": 16, "2 eV": 17, "3 eV": 15, "5 eV": 12}, "colour_CIELAB": {"L*": 73, "a*": 2, "b*": 1, "C*": 2}, "sunlight_absorbed_by_an_opaque_piece_percent": 50, "daylight_through_a_10_nm_film_percent": 28, "width_of_hyperbolic_range_eV": 0.09, "absorption_of_a_small_sphere_in_water_um2_per_um3": {"400 to 700 nm": 13, "700 to 1350 nm": 6.9}, "mean_interband_ε2_from_800_to_2500_nm": 24}, "structure": {"cell": {"a": 7.947, "b": 4.115, "c": 5.808}, "sites": [["Sc", "4c", 0.1835, 0.25, 0.1317], ["Sn", "4c", 0.0477, 0.25, 0.6668]], "relaxed_in": "r²SCAN", "starting_structure": "a guess, made by putting other elements into a known structure and scaling its cell"}, "ground_state": {"method": "r²SCAN", "program": "dft", "energy_above_hull_meV_per_atom": 67, "magnetic_order": "none"}, "notes_on_the_results": {"notes": ["The free electrons' plasma energy is 3.36 eV (1.9 along a, 4.9 along b and 2.4 along c). The plasmon is given for light polarised along b, where the crystal conducts best. That polarisation's ε₁ first rises through zero at 1.29 eV, but with an ε₂ of 8.9 that is too damped to count as a plasmon. The lowest zero that is sharp, or has little loss, is the plasmon at 14.26 eV.", "Up to 8 eV, the mean ε₂ of the transitions between bands has a local peak of 42 at 0.8 eV. For light polarised along b, the ε₂ of the transitions between bands is already over 1 at 0.3 eV, the lowest energy that is looked at, so no onset is given. A clear window, in which it stays under 1 just above the plasmon, is looked for only where the plasmon lies under 5 eV.", "At 633 nm, depending on the polarisation, it reflects 48% along a, 46% along b and 47% along c, a contrast of 2 points.", "Between 0.5 and 5 eV, a small sphere of it in water absorbs with its most prominent peak at 1.24 eV, where its cross-section for each volume is 9.0 μm² per μm³ and ε is −1.9 + 9.0i for the polarisation that absorbs most. By 5 eV that cross-section has risen further, to 43. The sphere's plasmon needs ε₁ near −3.5 and a small ε₂.", "From 0.42 eV to 0.51 eV the crystal is hyperbolic: ε₁ is negative for one polarisation and positive for another, and in both larger in size than ε₂. The loss matters least at 0.47 eV, where ε is 30 + 28i along a, −85 + 43i along b and 26 + 37i along c. Its lower end is set by the positive ε₁, and just beyond it ε is 25 + 26i along a. Its upper end is set by the positive ε₁, and just beyond it ε is 32 + 32i along a.", "The remaining notes are on the crystal's structure and ground state.", "The crystal lies 67 meV per atom above another structure of this formula, one built by analogy with a form of ScPb, in space group I4_1/amd."]}, "run_times": {"this_property": ["r²SCAN single point with independent-particle optics (8 atoms, 320 k-points, 160-point k-mesh for the optics, 126 bands, k·p interpolation between the k-points): 84 s on 4 vCPUs (Intel Xeon)."]}}